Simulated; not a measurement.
{"material": "amorphous Zn₄₂Sn₂₇W₁₈Si₁₃ oxide", "nominal_atomic_percent": {"O": 63.77, "Si": 4.71, "Sn": 9.78, "W": 6.52, "Zn": 15.22}, "how_its_cells_were_made": "The learned potential PET-MAD-S 1.6 cooled 6 melts of about 99 atoms (starting temperature 3200 to 3800 K) at 71 to 84 K/ps, with its pressure corrected to DFT's, to 45% of their starting temperature, and then to 300 K in a few ps. VASP, in r²SCAN+rVV10 without spin, then relaxed each glass's atoms and volume at 0 K. Springs kept the hot anions from pairing. So fast a quench leaves more disorder than a real glass has, and the composition may really crystallise or unmix.", "cell": "Number 4 of 6. One cell's values scatter about the glass's.", "atoms_in_the_cell": {"O": 64, "Si": 4, "Sn": 10, "W": 7, "Zn": 15}, "structure": {"method": "A learned potential's quench, last relaxed in r²SCAN+rVV10 by our DFT code.", "cubic_cell_side_angstrom": 10.929, "positions_angstrom": {"O": [[10.71, 7.91, 3.81], [5.16, 2.73, 6.47], [0.68, 6.9, 6.09], [5.51, 6.97, 3.67], [5.63, 7.56, 9.98], [4.52, 0.12, 6.06], [10.88, 7.98, 0.01], [4.07, 5.4, 0.62], [9.34, 4.24, 0.15], [0.94, 10.35, 1.38], [3.65, 6.03, 8.4], [3.37, 9.8, 4.27], [3.73, 3.25, 10.03], [1.71, 4.34, 6.92], [0.15, 2.67, 5.32], [6.2, 4.58, 9.3], [5.55, 8.58, 5.67], [4.56, 4.13, 3.57], [9.46, 10.87, 6.95], [2.35, 3.46, 2.0], [3.28, 0.63, 10.75], [2.5, 8.37, 10.34], [0.11, 0.57, 3.55], [9.41, 9.49, 2.08], [7.38, 4.29, 3.39], [10.47, 4.35, 8.79], [1.05, 2.5, 10.38], [5.81, 9.98, 9.85], [2.26, 7.62, 2.78], [8.59, 1.13, 2.88], [4.05, 9.17, 7.75], [0.73, 10.56, 9.18], [6.5, 0.79, 7.71], [6.18, 6.83, 7.37], [7.51, 9.15, 7.34], [3.22, 1.8, 3.76], [2.88, 7.73, 5.4], [8.36, 2.13, 9.05], [8.08, 7.16, 5.29], [9.81, 4.97, 6.39], [3.9, 1.26, 8.26], [10.1, 1.12, 0.51], [4.81, 2.51, 1.62], [8.68, 10.18, 9.42], [5.47, 10.52, 2.21], [8.03, 2.75, 5.6], [5.84, 5.18, 5.74], [8.76, 6.85, 10.04], [7.26, 0.08, 0.67], [7.36, 2.91, 1.02], [1.06, 5.36, 3.9], [9.98, 8.42, 7.87], [10.78, 2.13, 7.88], [0.96, 5.32, 0.55], [7.16, 8.34, 1.17], [1.68, 8.96, 7.25], [5.65, 1.78, 10.18], [6.06, 1.61, 3.94], [8.98, 6.18, 1.9], [4.42, 8.38, 1.26], [6.65, 5.29, 1.02], [0.92, 6.59, 8.85], [9.85, 3.64, 2.69], [1.9, 0.11, 6.05]], "Si": [[3.68, 2.99, 2.77], [4.05, 1.67, 9.8], [8.92, 9.66, 7.9], [5.04, 1.24, 7.09]], "Sn": [[5.86, 8.61, 8.2], [1.32, 0.59, 10.8], [6.21, 3.4, 4.87], [5.58, 3.75, 0.07], [6.65, 1.36, 2.08], [7.23, 0.61, 9.66], [10.04, 2.71, 9.88], [0.81, 8.55, 9.08], [3.75, 6.85, 10.22], [10.5, 5.89, 10.17]], "W": [[10.02, 0.18, 2.14], [0.07, 3.74, 6.86], [1.2, 7.09, 4.31], [3.09, 9.5, 6.18], [8.4, 4.52, 1.87], [6.33, 7.02, 5.4], [5.84, 9.37, 0.75]], "Zn": [[2.09, 6.28, 7.3], [1.56, 1.34, 4.58], [0.44, 0.33, 7.3], [1.46, 8.41, 1.22], [9.07, 7.98, 0.8], [9.7, 6.98, 6.44], [0.68, 4.45, 2.28], [9.38, 2.56, 4.26], [4.02, 8.27, 3.3], [2.29, 4.01, 0.08], [7.08, 6.11, 10.04], [5.23, 5.04, 7.71], [5.17, 5.63, 2.36], [4.56, 0.36, 4.07], [8.29, 1.55, 7.03]]}}, "density": {"method": "The volume that VASP's r²SCAN+rVV10 gave after the learned potential's quench.", "known_error": "It was 4% from the measured density (root mean square) in 45 oxide glasses and dense films.", "g_per_cm3": 5.84}, "thermal_conductivity": {"method": "Calculated by the harmonic theory of Allen and Feldman, in r²SCAN+rVV10 without spin, by our plane-wave PAW DFT code. That relaxed the cell's atoms again at its volume, to 0.003 eV/Å, and found its force constants by perturbation theory, at 500 eV and Γ. They were interpolated to 4×4×4 wavevectors, with the long-ranged forces of the Born charges. A mode's diffusivity sums its couplings to the others by the heat flux, and we gave that sum's delta function a Gaussian's standard deviation of 1.1 meV, which is four spacings of the lower half of the modes. The modes have Bose–Einstein statistics, and the structure is frozen at every temperature. Anharmonicity, the long free paths of sound waves, any electrons' heat and a film's interfaces are left out.", "known_error": "It usually reads low, and it failed its check on films. For about 55 bulk oxide glasses at room temperature, it gave a median 0.8 of the measured value, and 0.65 to 1.1 for eight in ten. About a quarter of those were measured as diffusivities, which we multiplied by our own heat capacities. For 19 oxide and nitride films the median was 0.8 too, but that range was 0.5 to 1.6, and it predicted the changes between one laboratory's films no better than assuming none. In–Zn and In–Ga–Zn oxides read 0.45 to 0.75, and no oxide of Hf or Zr could be checked. Other temperatures are nearly unchecked, and the cold values can be much lower still, as Si₃N₄'s was at 100 K.", "at_300_k_w_per_m_k": 0.622, "along_x_y_and_z_at_300_k_w_per_m_k": [0.608, 0.629, 0.627], "by_temperature_w_per_m_k": {"100 K": 0.36, "150 K": 0.465, "200 K": 0.536, "250 K": 0.586, "300 K": 0.622, "400 K": 0.667, "500 K": 0.693, "600 K": 0.709}}, "dielectric_response": {"method": "Perturbation theory in r²SCAN+rVV10 by our DFT code, on a shifted 2×2×2 mesh, with the ions' part from the harmonic modes at Γ. One soft mode can dominate that part in a cell.", "known_error": "These weren't themselves checked against measurements. In 356 oxide cells both constants were a median 2% above those of a method in VASP, whose static constant erred by about 25% against measured oxides. That one was 1.6 to 1.8 times too high for five of nine films with much La or Zr, and only 0.4 to 0.6 of the four highest measured constants, those of Nb₂O₅, SrTa₂O₆, LaLuO₃ and a bismuth borate.", "electronic_dielectric_constant": 3.78, "static_dielectric_constant": 13.8, "mean_born_charges_e": {"O": -1.97, "Si": 3.35, "Sn": 4.08, "W": 5.31, "Zn": 2.3}}, "run_times": ["r²SCAN+rVV10 relaxation, perturbation theory with a field and Allen–Feldman sums in our DFT code (100 atoms): 539 s on 16 vCPUs (AMD EPYC)."]}